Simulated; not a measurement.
{"material": "amorphous SiO₂/largely crystalline HfO₂ with an oxide layer of 75% Rb and 25% Ge", "family": "dipole layers between amorphous silica and largely crystalline hafnia", "design": {"dopant": "Rb", "codopant": "Ge", "share": 25}, "added_cations_1e14_per_cm2": {"Ge": 1.81, "Rb": 5.44}, "method": "Learned potentials made this structure. NEP89 quenched the two films, and PET-MAD relaxed them, and then, with every mass set to 25 u, melted the middle of the stack at 5000 K, held it at 3200 K for 4.5 ps, cooled it to 1400 K in 9 ps and then to 100 K, and relaxed it. r²SCAN at 500 eV (PAW, Γ point, dipole correction) then relaxed it for up to 12 steps, towards 0.12 eV/Å. Atoms tagged 0 stayed where the potentials put them, and those tagged 2 moved as one body. The undoped stacks' and crystalline oxides' values were calculated beforehand in the DFT code, with the same PAW files. A threshold shift is the vacuum step of a blank, which is the same stack with a layer of HfO₂, less this stack's.", "check_against_measurements": "This method missed its check: for six elements, differences between mean shifts were 0.32 V off, where 0.25 was allowed and predicting no change gives 0.44. That supports a large change's direction, and not its size. The other quantities are unchecked. No measured shift was compared for Ge. No measured shift was compared for Rb.", "limits": "There is no silicon channel, gate metal or fixed charge, and the layer was put at the interface by hand. The potentials have no explicit long-range electrostatics. PET-MAD's energies favour large dipoles more than r²SCAN's do, so it probably exaggerates differences between layers. The slab's free faces can set its gap. The melt's height is fixed by an assumed volume for each oxide, which the added thickness mostly repeats.", "note": "This is one small glass. Its step scatters from glass to glass by 0.6 to 1.2 V, depending on the layer, so only the mean of many is a prediction. A state's shares are as the DFT code divides it among the atoms, and another division would give other shares.", "zero_of_the_shifts": "The blank only adds HfO₂ to HfO₂, which should shift nothing, yet its vacuum step lies 0.26 ± 0.05 V from that of the stack with no layer, for an unknown cause. So the zero of these shifts is unsure by about that much, and those from the blank were mostly more negative than the measured ones.", "threshold_shift_of_all_cells_V": {"mean": -1.638, "standard_error": 0.102, "cells": 123, "mean_from_the_stack_with_no_layer": -1.373}, "r2SCAN": {"vacuum_step_hafnia_less_silica_eV": -0.716, "slab_gap_eV": 3.167, "highest_filled_state_shares": {"Si": 0.03, "O": 0.96, "Hf": 0.0, "Ge": 0.0, "Rb": 0.0}, "lowest_empty_state_shares": {"Si": 0.01, "O": 0.45, "Hf": 0.48, "Ge": 0.05, "Rb": 0.01}, "threshold_shift_V": 0.32, "largest_force_left_eV_per_angstrom": 0.084, "dopants": {"Ge": {"effective_coordination_number": 3.97, "oxygen_bond_angstrom": 1.755, "share_of_its_oxygens_on_Si": 0.25, "share_of_its_oxygens_on_Hf": 0.75}, "Rb": {"effective_coordination_number": 6.42, "oxygen_bond_angstrom": 2.991, "share_of_its_oxygens_on_Si": 0.74, "share_of_its_oxygens_on_Hf": 0.35}}, "Si_O_Si_bridges": 44, "oxygens_on_one_Si": 10, "O_O_bonds": 0}, "structure_from_the_learned_potentials": {"cell_angstrom": [10.5, 10.5, 30.0], "elements": "Si O O Si Si Si Si O O Si Si O Si O O O O O O Si O O Si O O O O Si O Si O Si O O O O O O Si O O O Si O Si O Si Si O Si O Si Si O O Si O O O O O O O Si O Si O O O O O O O O O O Hf O O O O O O Hf Hf O Hf Hf Hf Hf O Hf O O Hf Hf Hf O O O O O O Hf Hf O O O O O O O Hf O O Hf O O O O O Hf O Hf O O O O O O O Hf O Hf O Hf Hf O O O Hf O Hf Hf O Ge Rb O O O Rb O Rb Rb O Rb Ge Rb O", "tags": "111001111100101010001101100110101000101010111000011100101001101101110101111211211211111112111211211121221121112122111221211122121221121121112211111111111111111", "positions_angstrom": [[0.005, 9.642, 13.573], [5.142, 4.893, 10.316], [4.493, 7.183, 9.71], [3.596, 3.694, 6.462], [5.059, 10.08, 8.282], [8.694, 3.345, 11.769], [5.195, 3.835, 15.646], [9.679, 10.225, 12.312], [9.615, 10.294, 16.86], [1.503, 8.466, 11.479], [6.963, 6.134, 8.049], [6.933, 4.547, 8.34], [10.491, 0.688, 11.061], [4.485, 0.013, 5.072], [7.838, 3.158, 13.163], [4.47, 0.942, 7.586], [1.186, 1.952, 11.004], [0.477, 1.61, 7.729], [4.698, 9.013, 7.134], [1.615, 8.083, 6.921], [5.355, 2.951, 14.3], [10.183, 5.799, 9.261], [4.222, 6.594, 6.415], [1.496, 4.754, 11.192], [7.686, 3.729, 10.59], [10.227, 4.294, 7.071], [6.672, 10.283, 8.449], [3.54, 8.358, 10.17], [6.288, 0.876, 12.889], [5.058, 1.201, 6.069], [9.597, 4.738, 11.798], [3.952, 9.093, 5.67], [9.926, 0.165, 9.56], [4.401, 7.62, 5.134], [2.312, 8.982, 5.712], [0.42, 6.954, 6.848], [1.999, 8.114, 9.808], [8.428, 6.353, 7.347], [4.543, 3.606, 9.535], [5.656, 6.439, 7.157], [1.233, 8.67, 13.174], [4.059, 3.789, 8.01], [1.783, 3.319, 10.457], [3.392, 3.069, 10.534], [7.148, 3.216, 9.199], [4.502, 2.638, 5.618], [7.608, 0.792, 7.55], [0.862, 3.185, 7.546], [8.03, 2.126, 8.421], [5.705, 6.435, 10.502], [3.586, 4.234, 15.912], [0.125, 5.659, 10.853], [9.959, 5.845, 7.588], [2.048, 3.235, 6.446], [9.353, 1.944, 11.38], [10.395, 0.1, 7.983], [6.958, 6.835, 9.499], [1.39, 3.783, 8.973], [3.802, 5.15, 5.814], [4.336, 9.738, 9.684], [1.268, 10.075, 11.144], [8.996, 0.065, 7.12], [1.908, 2.233, 15.811], [6.749, 2.048, 13.812], [0.916, 9.347, 7.722], [2.457, 3.379, 16.76], [5.717, 2.498, 9.486], [3.242, 8.385, 11.79], [6.688, 1.162, 6.234], [0.41, 7.13, 11.466], [2.917, 7.122, 7.33], [5.954, 6.857, 11.977], [3.906, 10.44, 20.877], [0.902, 1.222, 18.173], [1.071, 8.151, 20.68], [6.825, 0.35, 24.928], [4.859, 3.686, 19.031], [8.257, 2.39, 17.79], [8.755, 6.127, 23.288], [1.514, 0.963, 20.823], [6.103, 5.139, 15.518], [10.019, 4.086, 22.547], [1.63, 3.755, 20.207], [6.419, 6.603, 16.863], [9.404, 0.848, 18.731], [6.506, 3.03, 19.995], [4.242, 9.362, 17.155], [5.783, 6.654, 20.147], [0.258, 2.431, 21.621], [5.353, 5.927, 23.798], [9.161, 7.552, 21.066], [5.651, 2.447, 22.052], [8.386, 5.35, 17.703], [3.666, 9.518, 23.756], [5.823, 10.019, 20.058], [10.392, 6.09, 21.977], [7.692, 7.705, 22.582], [4.052, 2.523, 20.666], [1.215, 4.33, 17.306], [7.298, 0.166, 18.758], [6.738, 4.928, 24.772], [7.383, 1.69, 15.286], [0.458, 7.628, 23.052], [5.585, 9.969, 23.738], [2.726, 8.004, 19.76], [6.234, 6.194, 22.078], [7.499, 2.793, 22.838], [4.774, 8.436, 19.115], [4.212, 5.128, 20.306], [5.554, 3.009, 17.041], [2.077, 2.59, 22.673], [2.238, 6.358, 18.726], [2.83, 0.662, 22.501], [6.151, 7.997, 23.908], [9.954, 7.707, 17.443], [8.887, 6.947, 19.007], [9.523, 2.557, 20.014], [6.471, 0.382, 22.121], [4.711, 4.214, 22.775], [6.566, 8.448, 21.019], [3.599, 6.658, 24.3], [3.004, 4.21, 21.744], [5.607, 5.422, 18.354], [2.772, 1.025, 19.291], [8.634, 9.384, 23.199], [9.978, 0.918, 22.643], [2.53, 9.651, 18.539], [8.99, 2.514, 24.877], [10.206, 5.396, 19.72], [1.926, 5.753, 22.266], [4.546, 1.404, 23.324], [1.168, 0.422, 16.256], [3.156, 2.838, 18.14], [8.268, 1.042, 23.759], [2.676, 9.724, 15.95], [10.302, 9.368, 21.869], [8.392, 4.169, 23.973], [5.629, 10.282, 16.155], [3.75, 7.589, 21.44], [7.63, 5.585, 20.166], [2.549, 7.785, 23.056], [1.544, 9.717, 22.804], [8.235, 3.928, 19.17], [6.586, 1.228, 17.081], [9.692, 8.647, 14.606], [9.113, 8.682, 16.244], [7.464, 9.478, 10.991], [7.552, 8.009, 15.98], [4.763, 0.636, 18.471], [9.577, 10.081, 20.148], [9.328, 3.761, 15.434], [7.085, 7.576, 18.609], [3.833, 5.332, 12.828], [5.779, 8.771, 13.828], [4.721, 7.561, 16.471], [3.464, 0.808, 12.509], [1.257, 4.956, 18.978], [1.812, 7.023, 15.562], [0.468, 0.432, 14.439]]}, "structure_after_r2SCAN": {"cell_angstrom": [10.5, 10.5, 30.0], "elements": "Si O O Si Si Si Si O O Si Si O Si O O O O O O Si O O Si O O O O Si O Si O Si O O O O O O Si O O O Si O Si O Si Si O Si O Si Si O O Si O O O O O O O Si O Si O O O O O O O O O O Hf O O O O O O Hf Hf O Hf Hf Hf Hf O Hf O O Hf Hf Hf O O O O O O Hf Hf O O O O O O O Hf O O Hf O O O O O Hf O Hf O O O O O O O Hf O Hf O Hf Hf O O O Hf O Hf Hf O Ge Rb O O O Rb O Rb Rb O Rb Ge Rb O", "tags": "111001111100101010001101100110101000101010111000011100101001101101110101111211211211111112111211211121221121112122111221211122121221121121112211111111111111111", "positions_angstrom": [[0.122, 9.843, 13.607], [5.144, 4.942, 10.324], [4.484, 7.217, 9.719], [3.596, 3.694, 6.462], [5.059, 10.08, 8.282], [8.714, 3.427, 11.759], [5.27, 4.293, 15.735], [9.712, 10.342, 12.366], [9.648, 10.856, 16.862], [1.515, 8.538, 11.492], [6.963, 6.134, 8.049], [6.933, 4.547, 8.34], [10.496, 0.761, 11.069], [4.485, 0.013, 5.072], [7.885, 3.35, 13.17], [4.47, 0.942, 7.586], [1.176, 2.034, 11.049], [0.477, 1.61, 7.729], [4.698, 9.013, 7.134], [1.615, 8.083, 6.921], [5.441, 3.382, 14.407], [10.199, 5.844, 9.259], [4.222, 6.594, 6.415], [1.528, 4.827, 11.167], [7.704, 3.784, 10.577], [10.227, 4.294, 7.071], [6.672, 10.283, 8.449], [3.552, 8.401, 10.195], [6.234, 1.155, 13.09], [5.058, 1.201, 6.069], [9.633, 4.806, 11.774], [3.952, 9.093, 5.67], [9.935, 0.196, 9.572], [4.401, 7.62, 5.134], [2.312, 8.982, 5.712], [0.42, 6.954, 6.848], [2.013, 8.182, 9.824], [8.428, 6.353, 7.347], [4.555, 3.652, 9.539], [5.656, 6.439, 7.157], [1.248, 8.756, 13.193], [4.059, 3.789, 8.01], [1.795, 3.373, 10.459], [3.4, 3.117, 10.544], [7.16, 3.228, 9.204], [4.502, 2.638, 5.618], [7.608, 0.792, 7.55], [0.862, 3.185, 7.546], [8.03, 2.126, 8.421], [5.709, 6.487, 10.507], [3.653, 4.693, 15.973], [0.156, 5.732, 10.84], [9.959, 5.845, 7.588], [2.048, 3.235, 6.446], [9.333, 2.008, 11.365], [10.395, 0.1, 7.983], [6.958, 6.853, 9.492], [1.39, 3.783, 8.973], [3.802, 5.15, 5.814], [4.356, 9.77, 9.7], [1.274, 10.148, 11.157], [8.996, 0.065, 7.12], [1.866, 2.787, 15.849], [6.762, 2.366, 13.932], [0.916, 9.347, 7.722], [2.497, 3.877, 16.828], [5.724, 2.532, 9.519], [3.248, 8.454, 11.812], [6.688, 1.162, 6.234], [0.437, 7.195, 11.476], [2.917, 7.122, 7.33], [5.944, 6.963, 11.973], [4.028, 10.995, 20.997], [1.011, 1.645, 18.216], [1.211, 8.672, 20.826], [6.936, 0.906, 25.035], [4.933, 4.176, 19.128], [8.341, 2.907, 17.88], [8.866, 6.682, 23.395], [1.634, 1.531, 20.927], [6.166, 5.614, 15.621], [10.13, 4.642, 22.654], [1.738, 4.3, 20.313], [6.497, 7.08, 16.977], [9.516, 1.379, 18.805], [6.591, 3.549, 20.096], [4.335, 9.851, 17.287], [5.897, 7.156, 20.266], [0.364, 2.987, 21.721], [5.463, 6.482, 23.904], [9.273, 8.1, 21.173], [5.754, 3.009, 22.152], [8.498, 5.884, 17.802], [3.776, 10.074, 23.863], [5.926, 10.541, 20.176], [10.503, 6.647, 22.094], [7.802, 8.26, 22.689], [4.144, 3.073, 20.779], [1.286, 4.854, 17.391], [7.422, 0.664, 18.868], [6.848, 5.484, 24.878], [7.448, 2.123, 15.401], [0.568, 8.183, 23.159], [5.696, 10.525, 23.844], [2.847, 8.479, 19.892], [6.365, 6.73, 22.191], [7.61, 3.349, 22.945], [4.889, 8.947, 19.25], [4.318, 5.66, 20.4], [5.623, 3.484, 17.134], [2.188, 3.145, 22.78], [2.343, 6.866, 18.814], [2.94, 1.217, 22.607], [6.261, 8.553, 24.015], [10.018, 8.302, 17.614], [8.977, 7.473, 19.131], [9.649, 3.095, 20.085], [6.581, 0.938, 22.227], [4.822, 4.769, 22.881], [6.688, 8.977, 21.12], [3.709, 7.214, 24.407], [3.108, 4.762, 21.856], [5.746, 5.879, 18.467], [2.851, 1.509, 19.373], [8.744, 9.94, 23.306], [10.088, 1.474, 22.75], [2.669, 10.118, 18.718], [9.1, 3.069, 24.984], [10.315, 5.94, 19.826], [2.036, 6.308, 22.372], [4.656, 1.96, 23.431], [1.19, 0.95, 16.225], [3.211, 3.323, 18.197], [8.378, 1.598, 23.865], [2.747, 10.298, 16.133], [10.415, 9.929, 21.988], [8.502, 4.725, 24.08], [5.734, 10.726, 16.283], [3.89, 8.127, 21.578], [7.742, 6.091, 20.28], [2.659, 8.341, 23.162], [1.654, 10.272, 22.911], [8.321, 4.444, 19.252], [6.664, 1.699, 17.203], [9.869, 8.973, 14.784], [9.176, 9.192, 16.359], [7.468, 9.638, 11.037], [7.629, 8.486, 16.082], [4.872, 1.162, 18.583], [9.73, 10.66, 20.255], [9.197, 4.428, 15.418], [7.166, 8.063, 18.714], [3.791, 5.442, 12.832], [5.811, 8.996, 13.906], [4.789, 8.039, 16.621], [3.476, 0.922, 12.487], [1.344, 5.477, 19.066], [1.906, 7.474, 15.744], [0.697, 0.676, 14.342]]}, "run_times": ["melt and quench of 2 cells with the learned potential PET-MAD, 64 runs (159 atoms): 2,054 to 6,371 s each on 4 vCPUs (AMD EPYC, Intel Xeon).", "r²SCAN relaxation, 125 runs (159 atoms): 105 to 773 s each on 16 vCPUs (AMD EPYC, Intel Xeon).", "HSE06 single point, 4 runs (159 atoms): 440 to 1,208 s each on 16 vCPUs (AMD EPYC, Intel Xeon)."]}